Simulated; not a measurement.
{"material": "CuZn(110) on TiSi(001) (FeB structure)", "family": "metal films on silicides and a germanide", "design": {"metal": "CuZn(110)", "substrate": "TiSi(001)"}, "interface": "CuZn(110) on TiSi(001) (FeB structure)", "metal_structure": "caesium chloride", "model": "A clean film on a clean face, at 0 K. It is strained to a common cell with at least six of its atoms to a layer, and never to a smaller one or a multiple of that, even where the two lattices match, so it usually meets the face at many different sites. The work of adhesion is the work to part them, or twice the metal's surface energy if that is less. The contact angle follows from it by the Young–Dupré equation.", "method": "r²SCAN+rVV10 with PAW at 450 eV, in the DFT code. The learned potential PET-MAD searched for the face's reconstruction and the film's placing, and DFT relaxed the lowest that it found, with the ceramic's lower half held and the film's outer layers rigid. There is no dipole correction. Each material's crystal and surface energy, and an insulator's band edges, were calculated once beforehand, and aren't among this design's timed runs.", "check_against_measurements": {"summary": "No measurement of wetting was found for these crystals, so the values are unchecked. On insulating oxides and halides, the same method's changes were 0.73 J/m² off, against 0.84 for predicting none.", "properties": {}}, "warnings": ["The film is perfectly ordered, and none of its elements is let gather at a face. Its contact angle is only formal."], "caution": "Some of these results are doubtful; see the notes after them.", "work_of_adhesion_J_per_m2": 2.76, "work_to_part_J_per_m2": 2.76, "work_to_part_before_sides_relax_J_per_m2": 3.72, "work_to_part_by_PET_MAD_J_per_m2": 2.38, "given_back_as_sides_relax_J_per_m2": {"film": 0.75, "ceramic": 0.21}, "contact_angle_degrees": 45, "metal_surface_energy_J_per_m2": 1.61, "ceramic_surface_energy_mean_of_both_faces_J_per_m2": 2.23, "first_layer_above_highest_ceramic_atom_angstrom": 1.66, "first_layer_to_nearest_ceramic_atom": {"Cu–Ti": {"least_angstrom": 2.56, "mean_angstrom": 2.78, "film_atoms": 8, "film_atoms_near_the_least": 7, "near_means_within_angstrom": 0.35}, "Cu–Si": {"least_angstrom": 2.24, "mean_angstrom": 2.71, "film_atoms": 8, "film_atoms_near_the_least": 6, "near_means_within_angstrom": 0.35}, "Zn–Ti": {"least_angstrom": 2.69, "mean_angstrom": 2.82, "film_atoms": 8, "film_atoms_near_the_least": 8, "near_means_within_angstrom": 0.35}, "Zn–Si": {"least_angstrom": 2.45, "mean_angstrom": 2.87, "film_atoms": 8, "film_atoms_near_the_least": 6, "near_means_within_angstrom": 0.35}}, "in_the_top_angstrom_of_a_cell_of_the_bare_face": "2 Si and 1 Ti", "area_angstrom2": 94.2, "film_principal_strains": [0.0322, -0.0453], "angle_as_laid_between_film_shortest_in_plane_bond_and_face_shortest_repeat_degrees": 41.8, "k_mesh": [3, 3, 1], "crystals": ["TiSi is indexed in Pnma, with a = 6.490 Å, b = 3.627 Å, c = 4.982 Å, as DFT relaxed it. It started from the Materials Project's entry mp-7092, which PET-MAD relaxed first.", "CuZn is indexed in Pm-3m, with a = 2.906 Å, as DFT relaxed it. It started from the Crystallography Open Database's entry 9008814, which PET-MAD relaxed first."], "structure_relaxed_by_PET_MAD": {"cell_angstrom": [[-6.49, 7.255, 0.0], [-6.49, -7.255, 0.0], [0.0, 0.0, 27.898]], "elements": ["Ti", "Ti", "Ti", "Ti", "Si", "Si", "Si", "Si", "Si", "Si", "Si", "Si", "Ti", "Ti", "Ti", "Ti", "Ti", "Ti", "Ti", "Ti", "Si", "Si", "Si", "Si", "Si", "Si", "Si", "Si", "Ti", "Ti", "Ti", "Ti", "Ti", "Ti", "Ti", "Ti", "Si", "Si", "Si", "Si", "Si", "Si", "Si", "Si", "Ti", "Ti", "Ti", "Ti", "Ti", "Ti", "Ti", "Ti", "Si", "Si", "Si", "Si", "Si", "Si", "Si", "Si", "Ti", "Ti", "Ti", "Ti", "Zn", "Zn", "Zn", "Zn", "Zn", "Zn", "Zn", "Zn", "Cu", "Cu", "Cu", "Cu", "Cu", "Cu", "Cu", "Cu", "Zn", "Zn", "Zn", "Zn", "Zn", "Zn", "Zn", "Zn", "Cu", "Cu", "Cu", "Cu", "Cu", "Cu", "Cu", "Cu", "Zn", "Zn", "Zn", "Zn", "Zn", "Zn", "Zn", "Zn", "Cu", "Cu", "Cu", "Cu", "Cu", "Cu", "Cu", "Cu", "Zn", "Zn", "Zn", "Zn", "Zn", "Zn", "Zn", "Zn", "Cu", "Cu", "Cu", "Cu", "Cu", "Cu", "Cu", "Cu"], "positions_angstrom": [[-5.133, 4.536, 5.613], [-5.133, 0.908, 5.613], [-11.623, 0.908, 5.613], [-5.133, -2.719, 5.613], [-9.939, -0.906, 5.5], [-3.449, 2.722, 5.5], [-9.939, 2.722, 5.5], [-3.449, -0.906, 5.5], [-6.763, -0.906, 6.439], [-6.763, -4.533, 6.439], [-6.763, 2.721, 6.439], [-6.763, 6.349, 6.439], [-8.629, -2.72, 6.701], [-2.139, 0.908, 6.701], [-8.629, 0.908, 6.701], [-8.629, 4.535, 6.701], [-10.895, -0.906, 7.97], [-4.405, 2.721, 7.97], [-4.405, -4.534, 7.97], [-4.405, -0.906, 7.97], [-6.224, 4.534, 8.013], [-6.224, 0.907, 8.013], [-6.224, -6.348, 8.013], [-6.224, -2.72, 8.013], [-9.45, -2.72, 9.078], [-2.959, 0.907, 9.078], [-9.45, 0.907, 9.078], [-2.959, -2.72, 9.078], [-7.632, -0.907, 9.159], [-7.632, -4.534, 9.159], [-7.632, 2.721, 9.159], [-1.141, -0.907, 9.159], [-5.333, 4.543, 10.432], [-5.339, 0.897, 10.438], [-11.822, 0.918, 10.444], [-5.335, -2.732, 10.444], [-10.016, -0.903, 10.552], [-3.529, 2.719, 10.541], [-10.002, 2.722, 10.531], [-3.526, -0.91, 10.54], [-6.773, -0.931, 11.56], [-6.777, -4.534, 11.567], [-6.759, 2.726, 11.554], [-6.764, 6.365, 11.552], [-8.602, -2.724, 11.714], [-2.112, 0.901, 11.71], [-8.587, 0.909, 11.705], [-8.583, 4.536, 11.702], [-10.84, -0.856, 13.024], [-4.356, 2.72, 12.984], [-4.325, -4.537, 12.945], [-4.378, -0.951, 12.979], [-6.166, 4.553, 12.943], [-6.199, 0.897, 12.94], [-6.188, -6.336, 12.996], [-6.18, -2.746, 13.017], [-9.489, -2.718, 14.213], [-3.031, 0.865, 14.199], [-9.397, 0.952, 14.241], [-2.972, -2.746, 14.207], [-7.655, -0.928, 14.058], [-7.686, -4.55, 14.081], [-7.59, 2.753, 14.061], [-1.168, -0.904, 14.034], [-11.92, 4.09, 15.451], [-9.953, 10.033, 16.029], [-8.307, 7.697, 16.301], [-12.633, 6.401, 16.339], [-16.505, 6.274, 16.003], [-12.722, 9.926, 16.381], [-11.657, 1.351, 15.246], [-7.746, 4.746, 16.188], [-9.672, 2.818, 15.969], [-13.398, 2.382, 16.507], [-6.039, 6.636, 16.311], [-10.182, 6.098, 15.844], [-14.478, 4.608, 16.134], [-11.75, 8.193, 15.015], [-14.41, 8.094, 16.116], [-11.806, 11.838, 15.076], [-9.696, 4.42, 18.044], [-13.66, 3.787, 18.367], [-12.963, 0.827, 18.325], [-10.436, 7.35, 18.064], [-14.614, 6.374, 18.102], [-11.225, 9.924, 18.334], [-15.476, 8.975, 18.209], [-12.104, 12.478, 18.209], [-11.339, 2.643, 18.048], [-8.805, 9.195, 18.226], [-8.071, 6.213, 18.249], [-11.884, 5.438, 18.374], [-16.15, 4.509, 18.122], [-12.931, 8.152, 18.247], [-17.137, 7.171, 18.225], [-13.849, 10.791, 18.37], [-11.671, 4.058, 20.343], [-9.237, 10.406, 20.343], [-8.425, 7.685, 20.343], [-12.482, 6.779, 20.343], [-16.538, 5.872, 20.343], [-13.293, 9.499, 20.343], [-10.859, 1.338, 20.343], [-7.614, 4.965, 20.343], [-9.237, 3.151, 20.343], [-13.293, 2.244, 20.343], [-5.992, 6.778, 20.343], [-10.048, 5.872, 20.343], [-14.104, 4.965, 20.343], [-10.859, 8.592, 20.343], [-14.916, 7.685, 20.343], [-11.671, 11.313, 20.343], [-9.642, 4.512, 22.398], [-13.699, 3.605, 22.398], [-12.888, 0.884, 22.398], [-10.454, 7.232, 22.398], [-14.51, 6.325, 22.398], [-11.265, 9.952, 22.398], [-15.322, 9.046, 22.398], [-12.076, 12.673, 22.398], [-11.265, 2.698, 22.398], [-8.831, 9.046, 22.398], [-8.02, 6.325, 22.398], [-12.076, 5.418, 22.398], [-16.133, 4.511, 22.398], [-12.888, 8.139, 22.398], [-16.944, 7.232, 22.398], [-13.699, 10.859, 22.398]]}, "structure_relaxed_by_DFT": {"cell_angstrom": [[-6.49, 7.255, 0.0], [-6.49, -7.255, 0.0], [0.0, 0.0, 27.898]], "elements": ["Ti", "Ti", "Ti", "Ti", "Si", "Si", "Si", "Si", "Si", "Si", "Si", "Si", "Ti", "Ti", "Ti", "Ti", "Ti", "Ti", "Ti", "Ti", "Si", "Si", "Si", "Si", "Si", "Si", "Si", "Si", "Ti", "Ti", "Ti", "Ti", "Ti", "Ti", "Ti", "Ti", "Si", "Si", "Si", "Si", "Si", "Si", "Si", "Si", "Ti", "Ti", "Ti", "Ti", "Ti", "Ti", "Ti", "Ti", "Si", "Si", "Si", "Si", "Si", "Si", "Si", "Si", "Ti", "Ti", "Ti", "Ti", "Zn", "Zn", "Zn", "Zn", "Zn", "Zn", "Zn", "Zn", "Cu", "Cu", "Cu", "Cu", "Cu", "Cu", "Cu", "Cu", "Zn", "Zn", "Zn", "Zn", "Zn", "Zn", "Zn", "Zn", "Cu", "Cu", "Cu", "Cu", "Cu", "Cu", "Cu", "Cu", "Zn", "Zn", "Zn", "Zn", "Zn", "Zn", "Zn", "Zn", "Cu", "Cu", "Cu", "Cu", "Cu", "Cu", "Cu", "Cu", "Zn", "Zn", "Zn", "Zn", "Zn", "Zn", "Zn", "Zn", "Cu", "Cu", "Cu", "Cu", "Cu", "Cu", "Cu", "Cu"], "positions_angstrom": [[-5.133, 4.536, 5.613], [-5.133, 0.908, 5.613], [-11.623, 0.908, 5.613], [-5.133, -2.719, 5.613], [-9.939, -0.906, 5.5], [-3.449, 2.722, 5.5], [-9.939, 2.722, 5.5], [-3.449, -0.906, 5.5], [-6.763, -0.906, 6.439], [-6.763, -4.533, 6.439], [-6.763, 2.721, 6.439], [-6.763, 6.349, 6.439], [-8.629, -2.72, 6.701], [-2.139, 0.908, 6.701], [-8.629, 0.908, 6.701], [-8.629, 4.535, 6.701], [-10.895, -0.906, 7.97], [-4.405, 2.721, 7.97], [-4.405, -4.534, 7.97], [-4.405, -0.906, 7.97], [-6.224, 4.534, 8.013], [-6.224, 0.907, 8.013], [-6.224, -6.348, 8.013], [-6.224, -2.72, 8.013], [-9.45, -2.72, 9.078], [-2.959, 0.907, 9.078], [-9.45, 0.907, 9.078], [-2.959, -2.72, 9.078], [-7.632, -0.907, 9.159], [-7.632, -4.534, 9.159], [-7.632, 2.721, 9.159], [-1.141, -0.907, 9.159], [-5.332, 4.541, 10.432], [-5.341, 0.898, 10.436], [-11.829, 0.919, 10.444], [-5.342, -2.728, 10.447], [-10.011, -0.9, 10.562], [-3.523, 2.718, 10.552], [-10.002, 2.722, 10.537], [-3.521, -0.913, 10.546], [-6.783, -0.93, 11.55], [-6.786, -4.531, 11.554], [-6.761, 2.729, 11.54], [-6.768, 6.355, 11.537], [-8.616, -2.722, 11.715], [-2.123, 0.895, 11.713], [-8.599, 0.919, 11.709], [-8.595, 4.532, 11.702], [-10.839, -0.851, 13.016], [-4.36, 2.72, 12.99], [-4.333, -4.531, 12.946], [-4.386, -0.961, 12.962], [-6.183, 4.554, 12.926], [-6.22, 0.899, 12.91], [-6.213, -6.338, 12.956], [-6.216, -2.749, 13.004], [-9.488, -2.716, 14.223], [-3.047, 0.844, 14.205], [-9.387, 0.962, 14.246], [-2.964, -2.745, 14.22], [-7.652, -0.921, 14.081], [-7.699, -4.57, 14.106], [-7.581, 2.757, 14.074], [-1.159, -0.903, 14.051], [-11.915, 4.13, 15.424], [-9.992, 10.018, 16.002], [-8.315, 7.722, 16.296], [-12.635, 6.425, 16.349], [-16.499, 6.302, 15.974], [-12.662, 9.926, 16.362], [-11.672, 1.314, 15.174], [-7.755, 4.729, 16.194], [-9.698, 2.814, 15.942], [-13.338, 2.379, 16.505], [-6.054, 6.649, 16.307], [-10.19, 6.124, 15.794], [-14.482, 4.588, 16.146], [-11.784, 8.164, 14.951], [-14.406, 8.131, 16.122], [-11.826, 11.875, 15.035], [-9.692, 4.428, 18.031], [-13.664, 3.778, 18.365], [-12.962, 0.829, 18.332], [-10.414, 7.324, 18.078], [-14.612, 6.374, 18.076], [-11.22, 9.926, 18.345], [-15.484, 8.979, 18.203], [-12.109, 12.485, 18.198], [-11.33, 2.651, 18.061], [-8.805, 9.201, 18.202], [-8.053, 6.208, 18.226], [-11.899, 5.439, 18.364], [-16.155, 4.522, 18.121], [-12.948, 8.165, 18.251], [-17.127, 7.16, 18.212], [-13.835, 10.777, 18.356], [-11.674, 4.057, 20.335], [-9.24, 10.404, 20.335], [-8.429, 7.684, 20.335], [-12.485, 6.777, 20.335], [-16.542, 5.87, 20.335], [-13.297, 9.498, 20.335], [-10.863, 1.336, 20.335], [-7.618, 4.963, 20.335], [-9.24, 3.15, 20.335], [-13.297, 2.243, 20.335], [-5.995, 6.777, 20.335], [-10.051, 5.87, 20.335], [-14.108, 4.963, 20.335], [-10.863, 8.591, 20.335], [-14.919, 7.684, 20.335], [-11.674, 11.311, 20.335], [-9.646, 4.51, 22.39], [-13.702, 3.603, 22.39], [-12.891, 0.883, 22.39], [-10.457, 7.23, 22.39], [-14.514, 6.324, 22.39], [-11.268, 9.951, 22.39], [-15.325, 9.044, 22.39], [-12.08, 12.672, 22.39], [-11.268, 2.696, 22.39], [-8.834, 9.044, 22.39], [-8.023, 6.324, 22.39], [-12.08, 5.417, 22.39], [-16.136, 4.51, 22.39], [-12.891, 8.137, 22.39], [-16.947, 7.23, 22.39], [-13.702, 10.858, 22.39]]}, "notes_on_the_results": {"warnings": ["The first layer's atoms have moved sideways against one another by 0.5 Å in rms, so that layer has turned or rearranged under the rest of the film, and the results are for that structure. In PET-MAD this placing takes 2.38 J/m² to part, against a median of 2.38 for all 16.", "The first layer has been pulled out of shape. For 1 of its 8 Cu, the nearest atom of the film's other layers is 3.50 Å away, against 2.50 Å as it was laid. Parting the film just behind that layer wasn't calculated.", "In every placing that PET-MAD tried, some atom left its layer, so this interface is not abrupt."]}, "run_times": ["search of a film's placings with PET-MAD (128 atoms): 97 s on 16 vCPUs (Intel Xeon).", "r²SCAN+rVV10 relaxation of a slab, 6 runs (64 to 128 atoms): 91 to 2,122 s each on 16 vCPUs (AMD EPYC, Intel Xeon)."]}